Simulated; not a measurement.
{"formula": "CaZnGa", "space_group": "P6_3/mmc", "property": "electric field gradients and quadrupole couplings", "method": {"name": "r²SCAN", "program": "dft", "known_error": "In our tests on 74 crystals, 83 quadrupole couplings of various elements lay typically 10% from the measured ones, and within 25% four times in five, though small ones can be far off."}, "notes": ["The gradients are for atoms at rest. Vzz is the tensor's principal value of largest size. A coupling is the size of eQVzz/h, for the isotope's tabulated quadrupole moment Q (Stone, IAEA, INDC(NDS)-0833, 2021). A site's number counts its element's sites in the structure's order."], "caution": "Some of these results are doubtful; see the notes after them.", "structure": {"cell": {"a": 4.464, "c": 14.681}, "sites": [["Ca", "2a", 0, 0, 0], ["Ca", "2b", 0, 0, 0.25], ["Zn", "4f", "1/3", "2/3", 0.1233], ["Ga", "4f", "1/3", "2/3", 0.6301]], "relaxed_in": "r²SCAN", "starting_structure": "a calculated one from the Open Quantum Materials Database"}, "values": {"sites": {"Ca1": {"Vzz_1e21_V_per_m2": -0.12, "asymmetry": 0.0, "isotope": "43Ca", "quadrupole_coupling_size_MHz": 0.119, "highest_NQR_line_MHz": 0.026}, "Ca2": {"Vzz_1e21_V_per_m2": 0.1, "asymmetry": 0.0, "isotope": "43Ca", "quadrupole_coupling_size_MHz": 0.096, "highest_NQR_line_MHz": 0.021}, "Zn": {"Vzz_1e21_V_per_m2": 10.3, "asymmetry": 0.0, "isotope": "67Zn", "quadrupole_coupling_size_MHz": 30.3, "highest_NQR_line_MHz": 9.08}, "Ga": {"Vzz_1e21_V_per_m2": 10.5, "asymmetry": 0.0, "Vzz_axis": "along c", "isotope": "69Ga", "quadrupole_coupling_size_MHz": 43.4, "highest_NQR_line_MHz": 21.7}}}, "ground_state": {"method": "r²SCAN", "program": "dft", "energy_above_hull_meV_per_atom": 18, "magnetic_order": "none"}, "notes_on_the_results": {"notes": ["By Löwdin's projections, Ga's p orbital along the axis of Vzz holds 0.84 electrons, and the two across it 1.10 each on average. These counts move charge from anions to cations, so they compare only between sites with like neighbours, and to about 0.03 electron. In our tests such counts followed large changes of a gradient, but not always those of about 10%.", "At Ca1, Ca2 and Zn, a coarser mesh of k-points may change the gradient by up to a quarter, or by 0.04 × 10²¹ V/m² where it is small.", "The remaining notes are on the crystal's structure and ground state.", "The crystal lies 18 meV per atom above another structure of this formula, one from our own calculations in space group Imm2."]}, "run_times": {"this_property": ["r²SCAN single point with electric field gradients (12 atoms, 980 k-points): 20 s on 16 vCPUs (Intel Xeon).", "r²SCAN single point with electric field gradients (12 atoms, 484 k-points): 20 s on 4 vCPUs (Intel Xeon).", "r²SCAN single point (12 atoms, 484 k-points): 34 s on 4 vCPUs (Intel Xeon).", "Together these used 8.9 vCPU-minutes."]}}